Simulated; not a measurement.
{"title": "HF breaking the Ge–Ge back bond of (*Ge)₃GeF, with a second HF as the proton's relay, on Ge(111), with one H on each top Ge atom", "sort": "cleavage of a back bond", "process": "chemical etching, by neutral molecules or atoms in a vacuum, with no ions, light or solvent", "equation": "(*Ge)₃GeF + HF(g) + HF(g) → (*Ge)₂GeF₂ + *GeH + HF(g)", "notation": "A star marks an atom that is bound to the rest of the solid, a dot a dangling bond, and (g) one molecule or atom in the gas.", "surface": "Ge(111), with one H on each top Ge atom. On the reacting Ge atom, F took the place of H.", "molecules": ["HF, hydrogen fluoride"], "series": [{"series": "A molecule breaks one of a surface atom's bonds (the etchant: HF; the surface: Ge(111), with one H on each top Ge atom; the site: 1; the bond: to *Ge (a back bond); the atom's end groups: F; the atom's bonds to the solid: 3)", "what_changes": "the proton's relay", "here": "HF"}, {"series": "A molecule breaks one of a surface atom's bonds (the etchant: HF; the proton's relay: HF; the atom's end groups: F; the atom's bonds to the solid: 3; the kind of bond: one to the solid)", "what_changes": "the surface and its site, and where an atom has unlike bonds the one that breaks", "here": "Ge(111), with one H on each top Ge atom; site 1; (*Ge)₃GeF; bond to *Ge (a back bond)"}, {"series": "A molecule breaks one of a surface atom's bonds (the etchant: HF; the proton's relay: HF; the surface: Ge(111), with one H on each top Ge atom; the site: 1; the atom's end groups at first: F; the kind of bond: one to the solid; the earlier steps' gas: HF)", "what_changes": "the number of earlier steps on that atom", "here": "0, (*Ge)₃GeF, bond to *Ge (a back bond)"}], "method": {"slab": "The slab was cut from the bulk crystal, with 3 bilayers and an H-capped back. The lowest bilayer and its H are held. For this record DFT relaxed all but the 27 held atoms of the slab's 72 (Ge₅₄H₁₇F), in a periodic cell of 12.00 by 12.00 Å at 120° (1.25 nm²) that is 27.5 Å high. The cell's sides and the held atoms' places were set beforehand, with our DFT code, another plane-wave PAW code.", "dft": "Plane-wave PAW DFT in VASP 6.6.1, with a cutoff of 500 eV, a 2×2 mesh of k-points shifted from Γ by 0.5 and 0.5 of a step, Gaussian smearing of 0.01 eV and a dipole correction. Each gas is one molecule in a box, at the same cutoff. The PAW datasets are VASP's F_GW_new, Ge_GW, Ge_d and H_GW, whose projectors are applied in real space on slabs. Of an element's two, the one with the d shell as valence is for its atoms in the bonds that the search named, those that leave, those bound to N, O or F before the step, and a gas's. Structures were converged on r²SCAN+rVV10's own forces, to 0.03 eV/Å unless a doubt says otherwise, by our optimiser, in which a learned potential only chooses the next point. Each energy is then a single point from a fresh start, with its total moment held at a whole number. Where a closed shell on a slab had orbitals that polarise easily, or a narrow gap, a start with opposed moments was tried too, and a triplet if that won, if the gap was narrow or, in r²SCAN+rVV10, if one atom had filled and empty levels close together. A molecule with a small gap was tried at other total moments. Other methods began from r²SCAN+rVV10's moments, and on a slab kept an open shell's total. The lowest state is given, and that search can miss a lower one. The values in HSE06-D3(BJ), rev-vdW-DF2 and RPBE are such single points on r²SCAN+rVV10's structures, and not those methods' own minima or saddles. RPBE has no dispersion term, so can put a state that dispersion binds, as it does a large adsorbed molecule, far too high. Short launches in RPBE start each run, seed its spins, and print the charges of r²SCAN+rVV10's orbitals, which they then hold still. Their energies and forces, of which VASP can warn, aren't used. HSE06's exact exchange is on VASP's coarser grid (PRECFOCK = Fast), which by an estimate puts about 1% of such cases off by 0.02 to 0.05 eV, or over 10% of a small value.", "search": "Paths were searched with the potential PET-MAD (PET-MAD-S 1.6, learned from r²SCAN without spin), with D3(BJ) added. From 3 choices of reacting atoms it relaxed 167 poses with the bonds half made, tried to climb from 17 of them to saddles, and drove the bonds from 16 other starts, and found 24 paths, repeats included. 3 of the lowest paths were then tried in DFT. The record gives one that runs downhill from the gas if there is one, and otherwise the lowest, preferring those without side reactions. Each saddle has a negative curvature in DFT, and was followed down on both sides. A lower path, or another reaction altogether, may exist. Any barrier between the gas and the path's start wasn't searched for in DFT. Beside those counts, a second search from 27 new starts, with another learned potential, offered DFT one further path. The lowest product was also sought by a second search, from new starts.", "clusters": "A value “on a cluster” is the slab's in HSE06-D3(BJ), plus the named method's less HSE06-D3(BJ)'s on H17F3Ge7, which is cut from each structure around the reacting atoms, with H on its 13 cut bonds. A gas is its own cluster. Those runs are PySCF's, all-electron and scalar-relativistic (X2C), with density fitting and no counterpoise correction. The functionals are in x2c-TZVPPall with added diffuse functions, and the VV10 and rVV10 terms are evaluated on densities that were converged without them. Whatever the cluster leaves out, such as most of a molecule's binding by dispersion, stays the hybrid's. As a test of the cut, the change from r²SCAN+rVV10 to HSE06-D3(BJ) in the barrier differs by 0.01 eV between cluster and slab, or 0% of that value. In six steps of deposition, ωB97M-V's values on a cluster lay a mean 0.07 eV (6%) from its values on the whole slab in our DFT code, mostly binding more, and 0.19 eV (25%) for one adsorption.", "zero_point_terms": "They are harmonic, from the vibrations of 14 atoms at and around the reacting bonds, with all the others held. DFT's are from central differences of 0.03 Å, which soften the turning of an X–H, so that a free H₂'s or HF's reads up to about 200i cm⁻¹. "}, "known_errors": ["Where 17 saddles from the same search were set against experiments, mostly for small molecules on silicon and metals, r²SCAN+rVV10's energy from the gas was off by 0.38 eV on average (70% of their mean size), and too low in 16. Against seven measured activation energies of eliminations from silanes, halodisilanes and germanes in the gas, r²SCAN+rVV10 with zero-point terms was off by 0.18 eV on average (8%), and missed our mark on the changes between like reactions (0.28 eV off, or about 100% of their mean size). On those molecules ωB97M-V (7%) and CCSD(T) (5%) met our marks. The highest step of one atom's removal didn't predict the measured activation energies of eight whole etches of Si and SiO₂, and missed our mark. Three of those, all by halogens or their atoms, had a stage for which no path to a stable product was found, and the other five were off by 0.8 eV on average (about 80%). These checks, and any counts of repeated searches, are from calculations in our DFT code, another code. The quickest 26 of 28 steps that were searched afresh in both codes had the same sort of outcome, though in one a search found only a part of the path. Their r²SCAN+rVV10 barriers and other energies differed by a mean 0.018 eV (under 2%), and by at most 0.05 eV but for two reaction energies (0.13 and 0.28 eV), whose searches probably found different products. The other 2 weren't compared.", "In a random 44 steps with a whole barrier, a harder search from another seed moved that by a mean 0.04 eV (3%), and lowered no highest saddle by over 0.05 eV, but in two it found only a barrier 0.3 or 0.5 eV (5 or 48%) higher. Of eight with a partial or stray path, it lowered one by 1.05 eV (75% of those barriers' mean). Of 11 with no barrier, it gave a saddle in one. ", "Energies are electronic ones, extrapolated to no smearing, with no zero-point, thermal or entropy terms and no spin–orbit coupling. They hold for this slab and coverage, and the slab's size wasn't varied for this case."], "reacting_bonds": {"mechanism_searched": "The reacting Ge atom gains F, and the Ge atom from which it parts gains H. The proton goes by way of a second HF, which takes it and gives up one of its own.", "site_and_mechanism": "by a relay", "bonds_to_form": ["Ge46–F73", "F75–H74", "Ge39–H76"], "bonds_to_break": ["F73–H74", "F75–H76", "Ge46–Ge39"]}, "outcome": "One saddle was found on the path.", "values": [{"quantity": "barrier", "definition": "The energy of the saddle less that of the path's start.", "eV": {"r²SCAN+rVV10": 2.17, "HSE06-D3(BJ)": 2.48, "rev-vdW-DF2": 2.08, "RPBE": 2.42, "ωB97M-V on a cluster": 2.46}, "agreement": "The slab's 3 methods with dispersion span 0.40 eV, or 18% of r²SCAN+rVV10's value.", "zero_point_term_to_add_eV": {"r²SCAN+rVV10": -0.18}}, {"quantity": "saddle's energy from the gas", "definition": "The energy of the saddle less that of the reactants apart. It's negative where the saddle lies below the gas's level.", "eV": {"r²SCAN+rVV10": 1.23, "HSE06-D3(BJ)": 1.63, "rev-vdW-DF2": 1.22, "RPBE": 2.01, "ωB97M-V on a cluster": 1.62}, "agreement": "The slab's 3 methods with dispersion agree on the sign, and span 0.41 eV, or 33% of r²SCAN+rVV10's value. RPBE, without dispersion, has the same sign as r²SCAN+rVV10.", "zero_point_term_to_add_eV": {"r²SCAN+rVV10": -0.03}}, {"quantity": "reverse barrier", "definition": "The energy of the saddle less that of the path's end.", "eV": {"r²SCAN+rVV10": 1.41, "HSE06-D3(BJ)": 1.54, "rev-vdW-DF2": 1.26, "RPBE": 1.4, "ωB97M-V on a cluster": 1.65}, "agreement": "The slab's 3 methods with dispersion span 0.28 eV, or 20% of r²SCAN+rVV10's value.", "zero_point_term_to_add_eV": {"r²SCAN+rVV10": -0.11}}, {"quantity": "adsorption energy", "definition": "The energy of the path's start less that of the reactants apart. It's negative where the gas binds, before it reacts. Only places near the reacting sites were searched.", "eV": {"r²SCAN+rVV10": -0.94, "HSE06-D3(BJ)": -0.86, "rev-vdW-DF2": -0.86, "RPBE": -0.41, "ωB97M-V on a cluster": -0.84}, "agreement": "The slab's 3 methods with dispersion agree on the sign, and span 0.08 eV, or 9% of r²SCAN+rVV10's value. RPBE, without dispersion, has the same sign as r²SCAN+rVV10.", "zero_point_term_to_add_eV": {"r²SCAN+rVV10": 0.15}}, {"quantity": "reaction energy", "definition": "The energy of the products apart less that of the reactants apart. It's negative where the step releases energy. The surface after was relaxed from this path's end, and may not be in its lowest form.", "eV": {"r²SCAN+rVV10": 0.24, "HSE06-D3(BJ)": 0.45, "rev-vdW-DF2": 0.35, "RPBE": 0.75, "ωB97M-V on a cluster": 0.33}, "agreement": "The slab's 3 methods with dispersion agree on the sign, and span 0.21 eV, or 88% of r²SCAN+rVV10's value. RPBE, without dispersion, has the same sign as r²SCAN+rVV10.", "zero_point_term_to_add_eV": {"r²SCAN+rVV10": 0.01}}, {"quantity": "reaction energy before anything leaves", "definition": "The energy of the path's end less that of the reactants apart.", "eV": {"r²SCAN+rVV10": -0.18, "HSE06-D3(BJ)": 0.08, "rev-vdW-DF2": -0.03, "RPBE": 0.6, "ωB97M-V on a cluster": -0.03}, "agreement": "The slab's 3 methods with dispersion disagree on the sign, and span 0.26 eV, or 144% of r²SCAN+rVV10's value. RPBE, without dispersion, has the opposite sign to r²SCAN+rVV10.", "zero_point_term_to_add_eV": {"r²SCAN+rVV10": 0.08}}, {"quantity": "desorption energy of what leaves", "definition": "The energy of the products apart less that of the path's end. It includes the surface's relaxation afterwards, and no barrier to it was searched for.", "eV": {"r²SCAN+rVV10": 0.42, "HSE06-D3(BJ)": 0.37, "rev-vdW-DF2": 0.38, "RPBE": 0.15, "ωB97M-V on a cluster": 0.36}, "agreement": "The slab's 3 methods with dispersion agree on the sign, and span 0.05 eV, or 12% of r²SCAN+rVV10's value. RPBE, without dispersion, has the same sign as r²SCAN+rVV10.", "zero_point_term_to_add_eV": {"r²SCAN+rVV10": -0.08}}], "rate_constants": {"about": "log₁₀ of rates in s⁻¹ over one saddle at one site, by harmonic transition-state theory. Each takes its method's energies, and r²SCAN+rVV10's quantum vibrations of the atoms that the zero-point terms cover, with those under 50 cm⁻¹ raised to that. The spread is that of the methods with dispersion. It isn't the whole error, since tunnelling, other paths, anharmonic motion and the other atoms' entropy are left out. None is given where a barrier is too low for the theory, or from a molecule that the method binds by under 3kT. They haven't been checked against measurements, and aren't rates of growth or etching.", "tables": [{"of": "From the path's start over the saddle. The molecule can desorb instead, so this doesn't rank gases by how readily they react.", "rates": [{"celsius": 25, "log10_per_second": {"r²SCAN+rVV10": -21.6, "HSE06-D3(BJ)": -26.9, "rev-vdW-DF2": -20.1, "RPBE": -25.8, "ωB97M-V on a cluster": -26.4}, "spread_in_decades": 6.8}, {"celsius": 250, "log10_per_second": {"r²SCAN+rVV10": -7.1, "HSE06-D3(BJ)": -10.1, "rev-vdW-DF2": -6.2, "RPBE": -9.5, "ωB97M-V on a cluster": -9.8}, "spread_in_decades": 3.9}, {"celsius": 600, "log10_per_second": {"r²SCAN+rVV10": 0.6, "HSE06-D3(BJ)": -1.2, "rev-vdW-DF2": 1.1, "RPBE": -0.8, "ωB97M-V on a cluster": -1.0}, "spread_in_decades": 2.3}]}, {"of": "Backwards from the path's end over the saddle. The molecule can desorb instead, so this doesn't rank gases by how readily they react.", "rates": [{"celsius": 25, "log10_per_second": {"r²SCAN+rVV10": -9.3, "HSE06-D3(BJ)": -11.5, "rev-vdW-DF2": -6.7, "RPBE": null, "ωB97M-V on a cluster": -13.3}, "spread_in_decades": 6.6}, {"celsius": 250, "log10_per_second": {"r²SCAN+rVV10": 0.3, "HSE06-D3(BJ)": -1.0, "rev-vdW-DF2": 1.7, "RPBE": null, "ωB97M-V on a cluster": -2.1}, "spread_in_decades": 3.8}, {"celsius": 600, "log10_per_second": {"r²SCAN+rVV10": 5.3, "HSE06-D3(BJ)": 4.5, "rev-vdW-DF2": 6.2, "RPBE": null, "ωB97M-V on a cluster": 3.9}, "spread_in_decades": 2.3}]}]}, "notes": ["A separate search over sites and conformers found no product of this equation alone that lies more than 0.05 eV below this path's."], "states": {"about": "All of these are r²SCAN+rVV10's, unless a key names another method. An atom's number is its place in the cell, and a bonded neighbour is any atom within about 1.3 times the sum of the covalent radii, which at a saddle can be a mere contact. Energies count from the surface before the step, with any arriving gas far away. An imaginary wavenumber is from DFT's curvature along a direction that the optimiser's model gave, so its size is roughly a lower limit. Stiff vibrations are the harmonic ones above 1300 cm⁻¹, of the atoms around the reacting bonds alone. A slab's gap and edges are those of the whole thin slab at its k-points, surface states and underside included, so they aren't the material's own. Those points omit Γ, so they can overstate even the slab's gap, and serve only to compare states. Where a molecule has no bound empty level, its LUMO is a state of its box. The dipole is the whole cell's, and is positive where its positive end is on top. Bader's charges are left out where their basins were doubtful, and on a slab with covalent bonds between like atoms, where their signs can mislead. Hirshfeld's are on another scale, and are usually several times smaller. ", "in_order": [{"state": "the surface before the step", "is": "a minimum", "lengths_Å": {"Ge46–Ge39": 2.44}, "stiff_vibrations_per_cm": [2075, 2078], "bonded_neighbours_Å": {"Ge39": "Ge54 2.43, Ge48 2.44, Ge46 2.44, Ge30 2.45", "Ge46": "F72 1.77, Ge40 2.44, Ge39 2.44, Ge37 2.44"}, "hirshfeld_charges_e": {"Ge39": 0.0, "Ge46": 0.17}, "gap_eV": {"r²SCAN+rVV10": 1.48, "HSE06-D3(BJ)": 1.82}, "band_edges_from_the_vacuum_eV": {"r²SCAN+rVV10": {"highest_filled": -4.99, "lowest_empty": -3.5}, "HSE06-D3(BJ)": {"highest_filled": -5.18, "lowest_empty": -3.36}}, "dipole_e_Å": -0.22}, {"state": "the first arriving gas", "is": "a molecule of HF", "lengths_Å": {"F73–H74": 0.92}, "stiff_vibrations_per_cm": [4055], "bonded_neighbours_Å": {"F73": "H74 0.92", "H74": "F73 0.92"}, "hirshfeld_charges_e": {"F73": -0.22, "H74": 0.22}, "homo_lumo_gap_eV": {"r²SCAN+rVV10": 9.72, "HSE06-D3(BJ)": 10.73}}, {"state": "the second arriving gas", "is": "a molecule of HF", "lengths_Å": {"F75–H76": 0.92}, "stiff_vibrations_per_cm": [4055], "bonded_neighbours_Å": {"F75": "H76 0.92", "H76": "F75 0.92"}, "hirshfeld_charges_e": {"F75": -0.22, "H76": 0.22}, "homo_lumo_gap_eV": {"r²SCAN+rVV10": 9.72, "HSE06-D3(BJ)": 10.73}}, {"state": "the path's start", "is": "a minimum", "energy_eV": -0.94, "lengths_Å": {"Ge46–F73": 5.3, "F75–H74": 1.63, "Ge39–H76": 3.9, "F73–H74": 0.94, "F75–H76": 0.96, "Ge46–Ge39": 2.44}, "stiff_vibrations_per_cm": [2078, 2115, 3227, 3621], "bonded_neighbours_Å": {"Ge39": "Ge54 2.43, Ge48 2.44, Ge46 2.44, Ge30 2.44", "Ge46": "F72 1.83, Ge39 2.44, Ge40 2.44, Ge37 2.44", "F73": "H74 0.94", "H74": "F73 0.94", "F75": "H76 0.96", "H76": "F75 0.96"}, "hirshfeld_charges_e": {"Ge39": -0.01, "Ge46": 0.17, "F73": -0.21, "H74": 0.13, "F75": -0.17, "H76": 0.14}, "gap_eV": {"r²SCAN+rVV10": 1.47, "HSE06-D3(BJ)": 1.81}, "dipole_e_Å": -0.43}, {"state": "the saddle", "is": "a saddle", "energy_eV": 1.23, "lengths_Å": {"Ge46–F73": 2.85, "F75–H74": 1.23, "Ge39–H76": 1.75, "F73–H74": 1.07, "F75–H76": 1.58, "Ge46–Ge39": 2.94}, "angles_deg": {"H74–F73–Ge46": 75, "Ge39–Ge46–F73": 73, "F73–H74–F75": 165, "H76–F75–H74": 82, "F75–H76–Ge39": 119, "Ge46–Ge39–H76": 33}, "imaginary_wavenumber_per_cm": 614, "stiff_vibrations_per_cm": [1314, 1344, 1738, 2133, 2140], "bonded_neighbours_Å": {"Ge39": "H76 1.75, Ge54 2.43, Ge48 2.43, Ge30 2.48, Ge46 2.94", "Ge46": "H76 1.75, F72 1.76, Ge37 2.42, Ge40 2.42, Ge39 2.94", "F73": "H74 1.07", "H74": "F73 1.07, F75 1.23", "F75": "H74 1.23", "H76": "Ge39 1.75, Ge46 1.75"}, "hirshfeld_charges_e": {"Ge39": 0.1, "Ge46": 0.25, "F73": -0.24, "H74": 0.09, "F75": -0.26, "H76": -0.02}, "gap_eV": {"r²SCAN+rVV10": 1.25, "HSE06-D3(BJ)": 1.63}, "dipole_e_Å": -0.65}, {"state": "the path's end", "is": "a minimum", "energy_eV": -0.18, "lengths_Å": {"Ge46–F73": 1.8, "F75–H74": 0.94, "Ge39–H76": 1.55, "F73–H74": 1.62, "F75–H76": 4.06, "Ge46–Ge39": 3.43}, "stiff_vibrations_per_cm": [2010, 2092, 2119, 3600], "bonded_neighbours_Å": {"Ge39": "H76 1.55, Ge30 2.40, Ge54 2.41, Ge48 2.42", "Ge46": "F72 1.77, F73 1.80, Ge37 2.44, Ge40 2.45", "F73": "Ge46 1.80", "H74": "F75 0.94", "F75": "H74 0.94", "H76": "Ge39 1.55"}, "hirshfeld_charges_e": {"Ge39": 0.05, "Ge46": 0.32, "F73": -0.19, "H74": 0.13, "F75": -0.22, "H76": -0.09}, "gap_eV": {"r²SCAN+rVV10": 1.55, "HSE06-D3(BJ)": 1.88}, "dipole_e_Å": -0.48}, {"state": "the surface after the step", "is": "a minimum", "lengths_Å": {"Ge46–F73": 1.76, "Ge39–H76": 1.54, "Ge46–Ge39": 3.41}, "stiff_vibrations_per_cm": [2024, 2091, 2095], "bonded_neighbours_Å": {"Ge39": "H76 1.54, Ge30 2.40, Ge54 2.41, Ge48 2.41", "Ge46": "F73 1.76, F72 1.78, Ge37 2.45, Ge40 2.45", "F73": "Ge46 1.76", "H76": "Ge39 1.54"}, "hirshfeld_charges_e": {"Ge39": 0.06, "Ge46": 0.32, "F73": -0.23, "H76": -0.09}, "gap_eV": {"r²SCAN+rVV10": 1.55, "HSE06-D3(BJ)": 1.89}, "band_edges_from_the_vacuum_eV": {"r²SCAN+rVV10": {"highest_filled": -5.2, "lowest_empty": -3.65}, "HSE06-D3(BJ)": {"highest_filled": -5.39, "lowest_empty": -3.5}}, "dipole_e_Å": -0.34}, {"state": "the leaving gas", "is": "a molecule of HF", "lengths_Å": {"F75–H74": 0.92}, "stiff_vibrations_per_cm": [4059], "bonded_neighbours_Å": {"H74": "F75 0.92", "F75": "H74 0.92"}, "hirshfeld_charges_e": {"H74": 0.22, "F75": -0.22}, "homo_lumo_gap_eV": {"r²SCAN+rVV10": 9.72, "HSE06-D3(BJ)": 10.73}}]}, "structures": {"about": "Positions in Å of the reacting groups and the atoms that hold them, with the vacuum along +z. The minima and saddles are r²SCAN+rVV10's. The slab is periodic in its plane, so two bonded atoms may be printed a cell apart.", "the path's start": "Ge30 3.99 4.61 11.60; Ge37 1.95 8.10 14.04; Ge39 3.99 4.57 14.04; Ge40 6.03 8.09 14.06; Ge46 3.98 6.92 14.68; Ge48 6.01 3.46 14.85; Ge54 2.00 3.44 14.86; F72 3.95 6.91 16.52; F73 0.08 4.68 17.48; H74 0.91 5.09 17.69; F75 2.36 5.76 18.01; H76 2.97 6.21 17.42", "the saddle": "Ge30 4.01 4.67 11.65; Ge37 1.89 8.06 14.04; Ge39 4.02 4.40 14.12; Ge40 6.08 8.09 14.00; Ge46 4.00 7.23 14.89; Ge48 6.08 3.36 14.89; Ge54 1.96 3.41 14.93; F72 4.11 7.92 16.50; F73 2.11 5.89 16.54; H74 3.06 5.51 16.85; F75 4.21 5.08 16.90; H76 4.23 5.57 15.40", "the path's end": "Ge30 4.00 4.54 11.51; Ge37 1.91 8.18 14.12; Ge39 4.02 4.50 13.91; Ge40 6.10 8.17 14.15; Ge46 3.99 7.64 15.29; Ge48 6.01 3.50 14.84; Ge54 2.01 3.53 14.83; F72 4.00 8.86 16.58; F73 3.90 6.28 16.47; H74 5.27 5.95 17.26; F75 6.17 5.79 17.51; H76 4.03 6.04 14.07"}, "run_times": ["search for the step's paths with the learned potential PET-MAD and D3(BJ) (76 atoms): 1,949 s on 16 vCPUs (AMD EPYC).", "starts for a second search with the learned potential PET-MAD and D3(BJ) (76 atoms): 215 s on 8 vCPUs (AMD EPYC).", "searches for saddles and their ends with a learned potential, and not DFT (76 atoms): 73 s on one shared H100.", "single points on a second search's paths with the learned potential PET-MAD and D3(BJ) (76 atoms): 28 s on 4 vCPUs (Intel Xeon).", "search for the lowest product with the learned potential PET-MAD and D3(BJ), 2 runs (74 to 76 atoms): 142 to 150 s each on 16 vCPUs (AMD EPYC).", "first guesses at the step's saddles with the learned potential PET-MAD and D3(BJ) (74 atoms): 149 s on 16 vCPUs (AMD EPYC).", "relaxations with a learned potential, and not DFT (74 atoms): 19 s on one shared H100.", "checks of the proposed structures with the learned potential PET-MAD and D3(BJ) (74 atoms): 22 s on 8 vCPUs (AMD EPYC).", "single points of a molecule or a capped cluster in HSE06-D3(BJ), ωB97M-V, r²SCAN+rVV10, in a triple-zeta basis, in PySCF, 5 runs (23 to 27 atoms): 185 to 372 s each on 16 vCPUs (AMD EPYC).", "single points of a molecule or a capped cluster in HSE06-D3(BJ), ωB97M-V, r²SCAN+rVV10, in a triple-zeta basis, in PySCF, 2 runs (2 atoms): 5 to 10 s each on 8 vCPUs (AMD EPYC)."]}